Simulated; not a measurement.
{"formula": "Hf3TaRh2", "space_group": "P4/mmm", "property": "plasma frequency and Fermi velocity", "method": {"name": "r²SCAN", "program": "The DFT code and BoltzTraP2 26.3.1", "known_error": "In our tests on 28 metals, its plasma frequencies missed the measured ones by 13% in the median and were mostly too high, most of all in the magnets Fe and FeSn, at 1.7 and 2.6 times the measured."}, "notes": ["BoltzTraP2 interpolated the bands from 462 irreducible k-points. The sums over the Fermi surface are at 300 K, without spin–orbit coupling. The plasma frequency is Drude's, unscreened. All electrons are taken to have one mean free path λ, which isn't calculated. Correlations that make electrons heavier are left out."], "values": {"plasma_frequency_eV": 4.8, "rms_fermi_velocity_1e5_m_per_s": 5.29, "resistivity_times_mean_free_path_1e-16_ohm_m2": 11.5, "lowest_plasma_frequency_eV": 2.4, "highest_plasma_frequency_eV": 5.63, "resistivity_times_mean_free_path_along_best_axis_1e-16_ohm_m2": 8.45, "resistivity_times_mean_free_path_along_worst_axis_1e-16_ohm_m2": 42.6}, "structure": {"cell": {"a": 3.273, "c": 10.097}, "sites": [["Hf", "1a", 0, 0, 0], ["Hf", "2g", 0, 0, 0.3202], ["Ta", "1d", 0.5, 0.5, 0.5], ["Rh", "2h", 0.5, 0.5, 0.1532]], "relaxed_in": "r²SCAN", "starting_structure": "a calculated one from the Alexandria database"}, "ground_state": {"method": "r²SCAN", "program": "dft", "energy_above_hull_meV_per_atom": 30, "magnetic_order": "none"}, "notes_on_the_results": {"notes": ["The plasma frequency is 5.63 eV in the ab plane and 2.40 along c, with a root mean square of 4.80. On their own k-mesh, these sums have 0.57 states per eV and atom at the Fermi level.", "The resistivity times λ is 8.45 × 10⁻¹⁶ Ω m² in the ab plane and 42.6 along c, with a harmonic mean of 11.5."]}, "run_times": {"this_property": ["r²SCAN single point with band energies, 4 runs (6 atoms, 392 k-points): from 14 s (bands at 84 k-points) to 30 s (bands at 320 k-points) on 4 vCPUs (AMD EPYC), summing to 88 s.", "r²SCAN single point with band energies (6 atoms, 392 k-points, bands at 462 k-points): 12 s on 16 vCPUs (AMD EPYC).", "BoltzTraP2, band interpolation and Boltzmann transport, 3 runs (6 atoms): from 5 s (6 bands, 84 irreducible k-points) to 6 s (7 bands, 462 irreducible k-points) on 4 vCPUs (Intel Xeon), summing to 16 s.", "Together these used 10 vCPU-minutes."]}}